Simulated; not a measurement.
{"formula": "TiO2", "space_group": "P4_2/mnm", "property": "point defect", "of": {"defect": "Ni on Ti's site"}, "method": {"name": "r²SCAN supercell at one k-point, searched from several starting structures in PBEsol, corrected for its size, and set against HSE06's band edges", "program": "VASP 6.6.1, with our DFT code for the band edges and the permittivity, and pydefect 0.10.1 for the correction", "known_error": "Twenty-nine levels of Ti to Cu, nearly all in tetrahedral semiconductors, were 0.2 eV from measured ones on average, but both in gaps of over 3.5 eV were 0.8 too high; formation energies were 0.5 eV off for Schottky and Frenkel pairs, nearly all in halides, and a like calculation of neutral oxygen vacancies was 0.8 eV off. This method failed a later check on 3d metals on a host atom's site, though it would have passed without the cases in Ge. It missed 8 of 35 measured levels, and we allowed at most a fifth. With each missed one put at a band edge, it was off by 19% of the gap on average, and a guess of mid-gap by 23%. That leaves out 10 more, which it hadn't been run for. Of the 19 in hosts other than Ge it missed 1, and was off by 10%, against that guess's 24%."}, "notes": ["Charges from 0 to −4 were calculated, in a supercell of 78 atoms whose images lie 9.7 Å apart. There, at one mean-value k-point, away from Γ, VASP relaxed 28 defect structures with PBEsol, and then, with r²SCAN, the best at each charge that the defect held. A relaxation stops, often at its first step in the second functional, once it is predicted to gain under 4 meV more in the first or 8 meV in the second, and that gain is counted. One that runs out of steps may have up to 50 meV left. The size correction (after Kumagai and Oba) uses a static permittivity of over 200.", "The remaining notes are on the crystal's structure and ground state.", "A real form can lie above another if it is made at high pressure or temperature. DFT can also misrank two forms, as r²SCAN puts rutile above anatase, and hcp Co above bcc.", "The gap in r²SCAN is typically 20 to 30% too narrow, by our tests."], "caution": "Some of these results are doubtful; see the notes after them.", "values": {"host_band_gap_eV": 3.38, "stable_charges": [0, -1, -2], "further_charges_may_be_stable": true, "transition_levels": [{"charges": "0/-1", "above_valence_band_eV": 0.98, "below_conduction_band_eV": 2.41}, {"charges": "-1/-2", "above_valence_band_eV": 1.2, "below_conduction_band_eV": 2.19}], "formation_energy_with_fermi_level_at_valence_band_top_eV": {"0": 1.71, "-1": 2.69, "-2": 3.88, "-4": 10.71}, "formation_energy_with_fermi_level_in_mid_gap_eV": 0.5, "growth_for_these_energies": {"favours_the_defect": "most", "chemical_potentials_from_elements_at_0_K_eV": {"Ni": -1.34, "Ti": -7.74}, "in_equilibrium_with": ["O₂ gas at 1000 K and 1 bar", "solid NiTiO₃ from the Materials Project"]}, "unpaired_electrons": {"0": 0, "-1": 1, "-2": 2}, "capture_of_a_carrier": {"charge_before": -1, "captures": "electron", "zero_phonon_line_eV": 2.19, "relaxation_energy_eV": 0.94, "mean_phonon_energy_meV": 73, "huang_rhys_factor": 13.0, "classical_barrier_to_nonradiative_capture_eV": 0.41, "emission_peak_if_radiative_eV": 1.24, "emission_width_at_300_K_eV": 0.66}}, "structure": {"cell": {"a": 4.597, "c": 2.954}, "sites": [["Ti", "2a", 0, 0, 0], ["O", "4f", 0.3046, 0.3046, 0]], "relaxed_in": "r²SCAN", "starting_structure": "a measured one from the Crystallography Open Database"}, "ground_state": {"method": "r²SCAN", "program": "our DFT code", "energy_above_hull_meV_per_atom": 14, "magnetic_order": "none"}, "notes_on_the_results": {"notes": ["Aligned by the mean electrostatic potential, HSE06's valence-band top lies 0.62 eV below r²SCAN's, and its conduction-band bottom 0.57 eV above r²SCAN's, whose gap is 2.19 eV with the supercell's settings. Unless it is said below, a deep level stays put while those edges move, so its depth changes by that edge's shift.", "With r²SCAN, VASP also ran the states that are stable or nearly so in a larger supercell, of 192 atoms whose images lie 13.0 Å apart, but not every run there finished and came to rest. So they all keep the first cell's energies.", "At a charge of −2, with two unpaired electrons and 82% of the atoms' spin on one Ni, it has 6 O at 2.02 Å, where Ti had 6 O at 1.95 to 1.98 Å. At a charge of −1, with one unpaired electron and 72% of the atoms' spin on one Ni, it has 6 O at 1.91 to 2.01 Å, where Ti had 6 O at 1.95 to 1.98 Å. At a charge of 0, it has 6 O at 1.90 Å, where Ti had 6 O at 1.95 to 1.98 Å.", "At a charge of −1 the defect can capture an electron from the conduction-band bottom, which frees 2.19 eV. The atoms then move, by 1.3 amu^½ Å in mass-weighted distance, and give 0.94 eV to phonons, so the emission peaks at 1.24 eV. Of that relaxation, 0.29 eV is the correction for the cell's size, mostly for the ions' polarisation beyond it. The motion and its forces are only those within the cell. By the forces that set off that motion, the phonons' mean energy is 73 meV, and so the Huang–Rhys factor is 13. That makes the band 0.62 eV wide at half its height in the cold, and 0.66 eV at 300 K. The two states' parabolas cross 0.41 eV up, which is the classical barrier to capture without light. Any error in HSE06's gap passes into these energies. Stiff modes rule the phonons' mean energy, so the Huang–Rhys factor is a lower bound. This isn't the light of a transition within Ni's own d or f shells, which wasn't calculated. In our tests in GaN, this method's emission peaks were 0.15 to 0.9 eV too low.", "Where Ni has a partly filled d or f shell, its levels are less sure, since r²SCAN misplaces such a shell. At a charge of −4 a state with two unpaired electrons lay lowest in PBEsol, but had some of its charge in a band. So the one that was kept, with no unpaired electrons, may be an excited state, and that charge more stable than it seems. No run was made at a positive charge, since the search stops where PBEsol shows no level of the defect's own for more holes, so such a state isn't ruled out. Not every starting structure settled in the search for a distortion that traps a hole at a charge of −4, so a lower state at a charge of −3 may have been missed.", "O₂ is taken as no richer than at 1000 K and 1 bar, and all else is at 0 K. With the Fermi level less than 1.44 eV below the conduction-band bottom its energy is below zero, so it would form until it had pushed the Fermi level back.", "The charge −1 is stable by only 0.11 eV, which is within this method's error, so it may not be stable at all. Only the nearest neighbours are listed, so longer bonds may be left out. In such a compound of Ti, HSE06's gap may be too wide as well as too narrow, and the levels' depths err with it. The edges' error also passes into the formation energies of charged states, and of those with a shallow or localised carrier.", "The functionals r²SCAN and HSE06 agree that this defect can turn negative (an acceptor level), and that it is stable at a charge of 0, −1 and −2. A level counts here however deep it is, and needn't dope the crystal. Further charges may be stable in each. The defect has no settled list of charges in DD-RSH-CAM. Of the levels that can be compared, (0/−1) differs most: r²SCAN and HSE06 put it 29% and 13% of the way up their gaps, and differ by 16% of the gap. Levels that aren't settled in DD-RSH-CAM are left out of this comparison, and the functionals may differ more on those. These results aren't independent: each hybrid starts from r²SCAN's structures and spins and tries no other charge, and r²SCAN takes HSE06's band edges.", "Across a series of dopants on Ti's site in this crystal, r²SCAN, HSE06 and DD-RSH-CAM mostly agree on the trend of the levels that all three give as values. Among 10 dopants, 41 pairs of those levels have the same charges and lie at least 5% of the gap apart in some functional, and all three put 37 of these pairs in the same order. That leaves out any level that one of them doesn't settle, on which they may agree less. On whether a dopant can turn positive, negative, both or neither anywhere in the gap, they agree for 12 of the 13 whose stable charges all three give.", "The remaining notes are on the crystal's structure and ground state.", "The crystal lies 14 meV per atom above another structure of this formula, a measured one (COD 7206075) in space group I4_1/amd."]}, "run_times": {"this_property": ["Our DFT code, r²SCAN single point (6 atoms, 144 k-points): 5 s on 4 vCPUs (AMD EPYC).", "Our DFT code, HSE06 single point with band energies (6 atoms, 200 k-points, bands at 3 k-points): 17 s on 16 vCPUs (AMD EPYC).", "Our DFT code, r²SCAN single point with band energies (6 atoms, 490 k-points, bands at 4 k-points): 9 s on 4 vCPUs (Intel Xeon).", "Our DFT code, r²SCAN DFPT Γ-point phonons, permittivity and Born charges with their ground state (6 atoms, 216 k-points, further k-points of its own for the field's response): 23 s on 4 vCPUs (AMD EPYC).", "Our DFT code, r²SCAN DFPT Γ-point phonons with their ground state (6 atoms, 882 k-points): 14 s on 16 vCPUs (AMD EPYC).", "pydefect, finite-size charge corrections, 30 runs: 2 to 3 s each on 4 vCPUs, summing to 73 s.", "Its runs, timed or not, include those on the perfect crystal, and any on an element, but not those behind its hull of competing phases."]}}